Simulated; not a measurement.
{"formula": "La2MgNi2", "space_group": "P4/mbm", "property": "electric field gradients and quadrupole couplings", "method": {"name": "r²SCAN", "program": "our DFT code", "known_error": "In our tests on 74 crystals, 83 quadrupole couplings of various elements lay typically 10% from the measured ones, and within 25% four times in five, though small ones can be far off."}, "notes": ["The gradients are for atoms at rest. Vzz is the tensor's principal value of largest size. A coupling is the size of eQVzz/h, for the isotope's tabulated quadrupole moment Q (Stone, IAEA, INDC(NDS)-0833, 2021).", "The gradient at Ni is less sure than the known error says. In our repeats of gradients over 0.3 × 10²¹ V/m² that passed our other checks, our DFT code's and VASP's sizes differed by over a quarter at 17 of 48 sites of Ni and 12 of 44 of Ir, against 4% of all others."], "caution": "Some of these results are doubtful; see the notes after them.", "structure": {"cell": {"a": 7.632, "c": 3.889}, "sites": [["La", "4g", 0.1731, 0.6731, 0], ["Mg", "2b", 0, 0, 0.5], ["Ni", "4h", 0.3805, 0.8805, 0.5]], "relaxed_in": "r²SCAN", "starting_structure": "a calculated one from the Materials Project"}, "values": {"sites": {"La": {"Vzz_1e21_V_per_m2": -2.64, "asymmetry": 0.37, "Vzz_axis": "along c", "isotope": "139La", "quadrupole_coupling_size_MHz": 13.1, "highest_NQR_line_MHz": 2.77}, "Mg": {"Vzz_1e21_V_per_m2": 0.63, "asymmetry": 0.0, "isotope": "25Mg", "quadrupole_coupling_size_MHz": 3.05, "highest_NQR_line_MHz": 0.916}, "Ni": {"Vzz_1e21_V_per_m2": 3.98, "asymmetry": 0.11, "isotope": "61Ni", "quadrupole_coupling_size_MHz": 15.6, "highest_NQR_line_MHz": 7.81}}}, "ground_state": {"method": "r²SCAN", "program": "our DFT code", "energy_above_hull_meV_per_atom": 0, "magnetic_order": "none"}, "notes_on_the_results": {"notes": ["At Mg and Ni, a coarser mesh of k-points may change the gradient by up to a quarter, or by 0.04 × 10²¹ V/m² where it is small.", "The remaining notes are on the crystal's structure and ground state.", "Learned potentials relaxed some other structures of this formula and put them higher, and DFT didn't calculate them, so one may still be lower."]}, "run_times": {"this_property": ["Our DFT code, r²SCAN single point with electric field gradients (10 atoms, 1,782 k-points): 17 s on 16 vCPUs (AMD EPYC).", "Our DFT code, r²SCAN single point with electric field gradients (10 atoms, 792 k-points): 24 s on 4 vCPUs (AMD EPYC).", "Together these used 6.1 vCPU-minutes."]}}